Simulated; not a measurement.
{"material": "TiNBr on CdI₂", "family": "stacked monolayers of unlike semiconductors", "design": {"first": "CdI2", "second": "TiNBr"}, "what": "The band offsets of one monolayer on another. The barrier for an electron is the second sheet's conduction edge less the first's, and for a hole the first's valence edge less the second's. Where a sheet's two faces are of different elements, the one named last faces the other sheet. A polar sheet's free structure may be given either way up. No sheet's stability was tested. Structures are Cartesian, in Å.", "method": "Each free sheet is relaxed in r²SCAN+rVV10 within its structure type, after a rough relaxation in PBEsol. Its band edges against the vacuum are HSE06's, with r²SCAN's shift by spin–orbit coupling. A slightly strained common cell, relaxed in r²SCAN+rVV10, adds the dipole that joining makes. It stands for a twisted or incommensurate stack, on which the spacing and binding depend. The sheets' mixing of states and screening of each other are left out, as are excitons, and an alloy is one ordered cell. All is in VASP, without spin polarisation.", "check_against_measurements": {"summary": "No barrier for electrons was scored against a measurement in this family. Five between dichalcogenides of Mo, W or Pt were missed by 0.07 eV on average (Baranowski 2017, Li 2021, Catanzaro 2023, Zhao 2024, Zhang 2025). The one that was found for another sheet, from MoS₂ into BN, is converted from two measurements for holes that disagree (Xing 2020, Huberich 2026), and the calculation is 1.3 eV under their mean. The barrier for holes failed its check, mostly through doubtful measurements that it missed by up to 2.8 eV, as from WSe₂ into SnS₂ (Zribi 2019). It was 0.4 to 0.5 eV too small into BN from three dichalcogenides (Ulstrup 2019, Sushko 2020, Magorrian 2022), and 0.4 too large from MoSe₂ into PbI₂ (Xiao 2020). From WS₂ into GaS it is 0.97 eV, against 0.58 for stoichiometric GaS and 0.92 for a sulphur-poor film (Lu 2021). The least change below is a guess from those misses. No binding energy was checked.", "properties": {"barrier for electrons": {"bar": "unchecked", "least_change_taken_as_resolved": "0.6 eV"}}, "failed": {"barrier for holes": "an error in a change of 1.12 eV, against a bar of 0.35 and 1.07 for predicting no change, mostly through three doubtful measurements among nine"}}, "caution": "Some of these results are doubtful; see the notes after them.", "first": {"name": "CdI2", "formula": "CdI2", "structure_type": "octahedra, like CdI₂", "edges_against_the_facing_vacuum_eV": {"r2SCAN": {"valence": -6.634, "conduction": -3.728}, "HSE06": {"valence": -6.962, "conduction": -3.538}, "HSE06_with_spin_orbit_shift": {"valence": -6.631, "conduction": -3.515}}, "edges_in_this_cell's_zone": ["Γ", "M"], "gap_eV": 3.116, "least_direct_gap_eV": 3.469, "vacuum_rise_from_far_to_facing_side_eV": 0.0, "before_relaxing": {"symbols": ["I", "Cd", "I"], "cell": [[4.0469, 0.0, 0.0], [-2.02345, 3.504718, 0.0], [0.0, 0.0, 17.193598]], "positions": [[0.0, 2.336479, 7.0], [0.0, 0.0, 8.596799], [2.02345, 1.168239, 10.193598]]}, "relaxed": {"symbols": ["I", "Cd", "I"], "cell": [[4.252142, 0.0, 0.0], [-2.126071, 3.682463, 0.0], [0.0, 0.0, 17.452875]], "positions": [[-0.0, 2.454975, 7.0], [-0.0, 0.0, 8.726437], [2.126071, 1.227488, 10.452875]]}}, "second": {"name": "TiNBr", "formula": "TiNBr", "structure_type": "rectangular, like FeOCl", "edges_against_the_facing_vacuum_eV": {"r2SCAN": {"valence": -6.545, "conduction": -5.611}, "HSE06": {"valence": -6.939, "conduction": -5.342}, "HSE06_with_spin_orbit_shift": {"valence": -6.931, "conduction": -5.334}}, "edges_in_this_cell's_zone": ["Γ", "Γ"], "gap_eV": 1.597, "least_direct_gap_eV": 1.597, "vacuum_rise_from_far_to_facing_side_eV": -0.0, "before_relaxing": {"symbols": ["Ti", "Ti", "N", "Br", "N", "Br"], "cell": [[3.349, 0.0, 0.0], [0.0, 3.927, 0.0], [0.0, 0.0, 19.49912]], "positions": [[0.0, 0.0, 10.41612], [1.6745, 1.9635, 9.083], [0.0, 1.9635, 10.16616], [1.6745, 0.0, 12.49912], [1.6745, 0.0, 9.33296], [0.0, 1.9635, 7.0]]}, "relaxed": {"symbols": ["Ti", "Ti", "N", "Br", "N", "Br"], "cell": [[3.354744, 0.0, 0.0], [0.0, 3.920715, 0.0], [0.0, 0.0, 19.479949]], "positions": [[0.0, 0.0, 10.496397], [1.677372, 1.960358, 8.983553], [0.0, 1.960358, 10.085304], [1.677372, 0.0, 12.479949], [1.677372, 0.0, 9.394645], [0.0, 1.960358, 7.0]]}}, "alignment": "type II, with electrons in TiNBr and holes in CdI₂, 1.30 eV apart", "barriers_from_first_into_second_eV": {"electron": -1.816, "hole": 0.297}, "stack": {"principal_strains": [[0.0054, -0.0151], [0.0158, -0.0053]], "spacing_A": 3.637, "rigid_binding_meV_per_A2": 9.74, "rise_of_second_sheet_by_the_dipole_eV": 0.003, "before_relaxing": {"symbols": ["I", "Cd", "I", "I", "Cd", "I", "I", "Cd", "I", "I", "Cd", "I", "I", "Cd", "I", "I", "Cd", "I", "I", "Cd", "I", "I", "Cd", "I", "I", "Cd", "I", "I", "Cd", "I", "I", "Cd", "I", "I", "Cd", "I", "Ti", "Ti", "N", "Br", "N", "Br", "Ti", "Ti", "N", "Br", "N", "Br", "Ti", "Ti", "N", "Br", "N", "Br", "Ti", "Ti", "N", "Br", "N", "Br", "Ti", "Ti", "N", "Br", "N", "Br", "Ti", "Ti", "N", "Br", "N", "Br", "Ti", "Ti", "N", "Br", "N", "Br", "Ti", "Ti", "N", "Br", "N", "Br", "Ti", "Ti", "N", "Br", "N", "Br", "Ti", "Ti", "N", "Br", "N", "Br", "Ti", "Ti", "N", "Br", "N", "Br", "Ti", "Ti", "N", "Br", "N", "Br", "Ti", "Ti", "N", "Br", "N", "Br", "Ti", "Ti", "N", "Br", "N", "Br"], "cell": [[8.516607, 0.0, 0.0], [0.354473, 21.846865, 0.0], [0.0, 0.0, 26.442824]], "positions": [[4.29769, 2.42743, 7.0], [6.446534, 3.641144, 8.726437], [4.337075, 4.854859, 10.452875], [2.463932, 20.63315, 7.0], [4.258303, 0.0, 8.726437], [2.148844, 1.213715, 10.452875], [4.415847, 9.709718, 7.0], [6.564692, 10.923432, 8.726437], [4.455233, 12.137147, 10.452875], [2.227617, 6.068574, 7.0], [4.376461, 7.282288, 8.726437], [2.267002, 8.496003, 10.452875], [0.039386, 2.42743, 7.0], [2.188231, 3.641144, 8.726437], [0.078772, 4.854859, 10.452875], [6.722236, 20.63315, 7.0], [0.0, 0.0, 8.726437], [6.407148, 1.213715, 10.452875], [4.534005, 16.992006, 7.0], [6.682849, 18.205721, 8.726437], [4.57339, 19.419435, 10.452875], [2.345775, 13.350862, 7.0], [4.494619, 14.564576, 8.726437], [2.38516, 15.778291, 10.452875], [0.157544, 9.709718, 7.0], [2.306388, 10.923432, 8.726437], [0.196929, 12.137147, 10.452875], [6.48592, 6.068574, 7.0], [0.118158, 7.282288, 8.726437], [6.525305, 8.496003, 10.452875], [0.275702, 16.992006, 7.0], [2.424546, 18.205721, 8.726437], [0.315087, 19.419435, 10.452875], [6.604078, 13.350862, 7.0], [0.236316, 14.564576, 8.726437], [6.643463, 15.778291, 10.452875], [4.289128, 20.456374, 15.946427], [5.467807, 18.115639, 17.459271], [6.101456, 19.676129, 16.35752], [3.65548, 18.895884, 13.962875], [3.65548, 18.895884, 17.048179], [6.101456, 19.676129, 19.442824], [7.913783, 18.895884, 15.946427], [0.575855, 16.555148, 17.459271], [1.209504, 18.115639, 16.35752], [7.280134, 17.335394, 13.962875], [7.280134, 17.335394, 17.048179], [1.209504, 18.115639, 19.442824], [3.021831, 17.335394, 15.946427], [4.20051, 14.994658, 17.459271], [4.834159, 16.555148, 16.35752], [2.388182, 15.774903, 13.962875], [2.388182, 15.774903, 17.048179], [4.834159, 16.555148, 19.442824], [6.646486, 15.774903, 15.946427], [7.825165, 13.434168, 17.459271], [8.458814, 14.994658, 16.35752], [6.012837, 14.214413, 13.962875], [6.012837, 14.214413, 17.048179], [8.458814, 14.994658, 19.442824], [1.754534, 14.214413, 15.946427], [2.933213, 11.873677, 17.459271], [3.566862, 13.434168, 16.35752], [1.120885, 12.653923, 13.962875], [1.120885, 12.653923, 17.048179], [3.566862, 13.434168, 19.442824], [5.379189, 12.653923, 15.946427], [6.557868, 10.313187, 17.459271], [7.191516, 11.873677, 16.35752], [4.74554, 11.093432, 13.962875], [4.74554, 11.093432, 17.048179], [7.191516, 11.873677, 19.442824], [0.487237, 11.093432, 15.946427], [1.665916, 8.752697, 17.459271], [2.299565, 10.313187, 16.35752], [8.370195, 9.532942, 13.962875], [8.370195, 9.532942, 17.048179], [2.299565, 10.313187, 19.442824], [4.111891, 9.532942, 15.946427], [5.290571, 7.192206, 17.459271], [5.924219, 8.752697, 16.35752], [3.478243, 7.972452, 13.962875], [3.478243, 7.972452, 17.048179], [5.924219, 8.752697, 19.442824], [7.736546, 7.972452, 15.946427], [0.398619, 5.631716, 17.459271], [1.032267, 7.192206, 16.35752], [7.102898, 6.411961, 13.962875], [7.102898, 6.411961, 17.048179], [1.032267, 7.192206, 19.442824], [2.844594, 6.411961, 15.946427], [4.023274, 4.071226, 17.459271], [4.656922, 5.631716, 16.35752], [2.210946, 4.851471, 13.962875], [2.210946, 4.851471, 17.048179], [4.656922, 5.631716, 19.442824], [6.469249, 4.851471, 15.946427], [7.647928, 2.510735, 17.459271], [8.281577, 4.071226, 16.35752], [5.8356, 3.290981, 13.962875], [5.8356, 3.290981, 17.048179], [8.281577, 4.071226, 19.442824], [1.577297, 3.290981, 15.946427], [2.755976, 0.950245, 17.459271], [3.389625, 2.510735, 16.35752], [0.943649, 1.73049, 13.962875], [0.943649, 1.73049, 17.048179], [3.389625, 2.510735, 19.442824], [5.201952, 1.73049, 15.946427], [6.735105, 21.236619, 17.459271], [7.01428, 0.950245, 16.35752], [4.568303, 0.17, 13.962875], [4.568303, 0.17, 17.048179], [7.01428, 0.950245, 19.442824], [0.31, 0.17, 15.946427], [1.843153, 19.676129, 17.459271], [2.476801, 21.236619, 16.35752], [8.547431, 20.456374, 13.962875], [8.547431, 20.456374, 17.048179], [2.476801, 21.236619, 19.442824]]}, "relaxed": {"symbols": ["I", "Cd", "I", "I", "Cd", "I", "I", "Cd", "I", "I", "Cd", "I", "I", "Cd", "I", "I", "Cd", "I", "I", "Cd", "I", "I", "Cd", "I", "I", "Cd", "I", "I", "Cd", "I", "I", "Cd", "I", "I", "Cd", "I", "Ti", "Ti", "N", "Br", "N", "Br", "Ti", "Ti", "N", "Br", "N", "Br", "Ti", "Ti", "N", "Br", "N", "Br", "Ti", "Ti", "N", "Br", "N", "Br", "Ti", "Ti", "N", "Br", "N", "Br", "Ti", "Ti", "N", "Br", "N", "Br", "Ti", "Ti", "N", "Br", "N", "Br", "Ti", "Ti", "N", "Br", "N", "Br", "Ti", "Ti", "N", "Br", "N", "Br", "Ti", "Ti", "N", "Br", "N", "Br", "Ti", "Ti", "N", "Br", "N", "Br", "Ti", "Ti", "N", "Br", "N", "Br", "Ti", "Ti", "N", "Br", "N", "Br", "Ti", "Ti", "N", "Br", "N", "Br"], "cell": [[8.516607, 0.0, 0.0], [0.354473, 21.846865, 0.0], [0.0, 0.0, 26.569002]], "positions": [[4.299063, 2.428977, 7.004138], [6.446886, 3.641293, 8.740107], [4.338431, 4.857814, 10.482291], [2.463801, 20.633628, 7.002173], [4.259044, 0.000388, 8.737454], [2.156865, 1.209406, 10.469559], [4.417029, 9.70998, 7.003768], [6.56534, 10.922639, 8.737167], [4.450948, 12.146703, 10.464635], [2.228007, 6.06869, 7.003938], [4.37697, 7.282031, 8.739451], [2.259066, 8.499035, 10.469863], [0.039777, 2.428199, 7.003401], [2.188014, 3.64195, 8.738947], [0.077467, 4.8509, 10.482044], [6.723662, 20.635024, 7.002334], [-0.000697, 0.000671, 8.7376], [6.411972, 1.211751, 10.483227], [4.535234, 16.993025, 7.001804], [6.683441, 18.205083, 8.735827], [4.582693, 19.423252, 10.463853], [2.34534, 13.349678, 7.000956], [4.496318, 14.564009, 8.734375], [2.384633, 15.777627, 10.445226], [0.15749, 9.709061, 7.001633], [2.30588, 10.923507, 8.73577], [8.703308, 12.132012, 10.463859], [6.486995, 6.069521, 7.004018], [0.117525, 7.282467, 8.738751], [6.520032, 8.497256, 10.483525], [0.274981, 16.991937, 7.0], [2.424259, 18.207072, 8.733598], [8.835773, 19.409255, 10.464097], [6.60493, 13.351524, 7.001373], [0.235095, 14.564677, 8.733682], [6.643051, 15.777889, 10.470188], [4.289061, 20.457678, 16.089855], [5.468011, 18.115954, 17.586603], [6.101242, 19.676234, 16.492486], [3.646113, 18.890355, 14.114057], [3.656601, 18.898423, 17.185766], [6.101444, 19.675953, 19.568553], [7.912704, 18.896271, 16.09142], [0.57562, 16.555276, 17.587436], [1.20887, 18.115637, 16.49452], [7.282708, 17.340693, 14.101829], [7.279397, 17.334675, 17.183215], [1.208342, 18.116067, 19.568481], [3.02128, 17.336011, 16.097062], [4.200433, 14.994904, 17.587426], [4.834694, 16.554946, 16.49275], [2.388227, 15.774112, 14.129755], [2.388265, 15.774955, 17.189638], [4.833868, 16.55579, 19.568893], [6.646727, 15.774347, 16.088616], [7.82408, 13.433814, 17.58656], [8.458178, 14.994576, 16.493583], [6.010799, 14.208989, 14.100569], [6.013224, 14.214928, 17.182941], [8.459111, 14.99506, 19.568876], [1.755301, 14.213945, 16.09734], [2.932267, 11.873348, 17.587203], [3.567533, 13.433723, 16.494102], [1.129519, 12.658729, 14.11441], [1.119761, 12.651831, 17.18595], [3.567612, 13.434336, 19.569002], [5.379508, 12.653646, 16.090624], [6.558325, 10.312794, 17.586961], [7.191563, 11.87372, 16.492854], [4.747729, 11.083009, 14.113174], [4.746126, 11.094008, 17.185098], [7.192188, 11.873083, 19.568756], [0.487665, 11.092991, 16.0896], [1.666067, 8.751778, 17.586124], [2.299491, 10.313163, 16.49304], [8.372169, 9.534593, 14.098468], [8.369934, 9.532153, 17.182121], [2.299519, 10.312517, 19.568853], [4.112476, 9.53358, 16.092666], [5.290603, 7.191876, 17.586554], [5.925002, 8.752627, 16.493295], [3.486338, 7.968265, 14.109837], [3.478101, 7.971821, 17.184121], [5.924191, 8.752508, 19.568542], [7.735204, 7.972653, 16.087426], [0.398878, 5.632052, 17.586363], [1.03219, 7.192135, 16.492868], [7.102703, 6.411228, 14.101102], [7.102728, 6.412345, 17.182436], [1.031105, 7.192606, 19.568325], [2.844874, 6.412277, 16.089267], [4.022751, 4.071367, 17.58625], [4.657212, 5.631353, 16.492874], [2.211328, 4.851482, 14.10134], [2.211084, 4.851532, 17.183317], [4.656536, 5.632284, 19.568764], [6.469506, 4.850944, 16.088053], [7.647064, 2.511166, 17.586474], [8.281281, 4.071414, 16.493786], [5.835997, 3.291602, 14.100038], [5.8354, 3.290474, 17.181717], [8.28187, 4.071707, 19.568739], [1.577556, 3.291171, 16.089613], [2.755369, 0.950973, 17.586454], [3.389674, 2.510477, 16.492546], [0.93438, 1.734578, 14.11067], [0.943723, 1.731536, 17.184472], [3.390351, 2.510965, 19.568793], [5.202663, 1.730549, 16.086906], [6.73519, 21.236758, 17.586958], [7.013352, 0.950538, 16.49404], [4.565317, 0.167512, 14.097779], [4.568629, 0.170634, 17.181889], [7.014894, 0.949658, 19.568745], [0.309745, 0.170228, 16.092545], [1.843732, 19.676315, 17.586852], [2.476422, 21.236987, 16.493097], [8.5449, 20.46578, 14.114511], [8.546908, 20.455673, 17.18506], [2.47678, 21.236137, 19.568841]]}}, "notes_on_the_results": {"warnings": ["One barrier is too near zero for this method to settle the type of alignment."]}, "run_times": ["r²SCAN+rVV10 relaxation of a free sheet in VASP, on 8×8 k-points (3 atoms): 350 s on 16 vCPUs (AMD EPYC).", "r²SCAN and HSE06 bands of a free sheet in VASP, on 12×12 k-points (3 atoms): 135 s on 16 vCPUs (AMD EPYC).", "r²SCAN bands of a free sheet with spin–orbit coupling in VASP, on 24×24 k-points (3 atoms): 272 s on 16 vCPUs (AMD EPYC).", "r²SCAN+rVV10 relaxation of a free sheet in VASP, on 10×8 k-points (6 atoms): 735 s on 16 vCPUs (AMD EPYC).", "r²SCAN and HSE06 bands of a free sheet in VASP, on 14×12 k-points (6 atoms): 1,091 s on 16 vCPUs (Intel Xeon).", "r²SCAN bands of a free sheet with spin–orbit coupling in VASP, on 28×24 k-points (6 atoms): 1,035 s on 16 vCPUs (AMD EPYC).", "r²SCAN+rVV10 search for the stack's spacing in VASP, on 3×1 k-points (120 atoms): 3,040 s on 60 vCPUs (Intel Xeon).", "r²SCAN+rVV10 relaxation of the stack in VASP, on 3×1 k-points (120 atoms): 3,240 s on 60 vCPUs (Intel Xeon).", "r²SCAN+rVV10 energy and dipole of the stack in VASP, on 3×1 k-points (120 atoms): 4,410 s on 60 vCPUs (Intel Xeon).", "r²SCAN+rVV10 energy and dipole of the stack's lower sheet in VASP, on 3×1 k-points (36 atoms): 670 s on 60 vCPUs (Intel Xeon).", "r²SCAN+rVV10 energy and dipole of the stack's upper sheet in VASP, on 3×1 k-points (84 atoms): 842 s on 60 vCPUs (AMD EPYC)."]}